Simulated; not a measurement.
{"formula": "Ag2MnTeO6", "space_group": "R3", "property": "magnetic ground state among collinear orders", "method": {"name": "r²SCAN+U (U = 1.7 eV on Mn)", "program": "dft", "known_error": "On oxides and halides with a U in our tests, it told rightly whether a magnet has a net moment or is an antiferromagnet in 158 of 184, missed measured ordered moments by 0.3 μB on average, and gave an order to 10 of 11 that really have none. Its competing phases and elements may have used one too. Put on one zero, their energies agreed within 0.13 meV per atom in nine of ten, but about one magnetic run in fifty ended in another state."}, "notes": ["The moments are spins alone, and a site's is that within a sphere whose radius is about 0.4 of its atom's shortest bond.", "The values with spin–orbit coupling rest on a further run, with no atom moved and the spins started along c. All the others leave it out.", "In our tests on oxides, the gap in r²SCAN with a U missed measured ones by 0.5 eV on average, and was about as often too wide as too narrow."], "caution": "Some of these results are doubtful; see the notes after them.", "values": {"magnetic_order": "ferromagnetic", "kind_of_order_is_decided_in_this_method": true, "net_moment_μB_per_formula_unit": 3.0, "magnetisation_T": 0.27, "site_moments_μB": {"Mn": 2.69}, "with_spin_orbit": {"sizes_of_spin_moments_μB": {"Mn": 2.69}, "net_spin_moment_μB_per_formula_unit": 3.0}, "without_it_on_the_same_k_points": {"sizes_of_spin_moments_μB": {"Mn": 2.69}, "net_spin_moment_μB_per_formula_unit": 3.0}, "list_of_orders": [{"order": "parallel spins", "energy_meV_per_magnetic_atom": 0}, {"order": "spins opposed in none of the Mn–Mn pairs at 5.12 Å and all at 6.34 Å", "energy_meV_per_magnetic_atom": 1.3}, {"order": "spins opposed in 1/3 of the Mn–Mn pairs at 5.12 Å and 1/6 at 6.34 Å", "energy_meV_per_magnetic_atom": 2.4}, {"order": "spins opposed in 2/3 of the Mn–Mn pairs at 5.12 Å and 1/3 at 6.34 Å", "energy_meV_per_magnetic_atom": 4.9}]}, "structure": {"cell": {"a": 5.124, "c": 16.826}, "sites": [["Ag", "3a", 0, 0, 0], ["Ag", "3a", 0, 0, 0.2869], ["Mn", "3a", 0, 0, 0.4794], ["Te", "3a", 0, 0, 0.8074], ["O", "9b", 0.008, 0.3844, 0.0794], ["O", "9b", 0.0498, 0.7148, 0.5409]], "relaxed_in": "r²SCAN+U (U = 1.7 eV on Mn)", "starting_structure": "a calculated one, made by putting other elements into a structure from the Materials Project or the Crystallography Open Database and relaxing it with the learned potential PET-OMat"}, "ground_state": {"method": "r²SCAN+U", "program": "dft", "energy_above_hull_meV_per_atom": 0}, "notes_on_the_results": {"notes": ["By their coarse meshes of k-points, the list's energies can be several meV off.", "This is the lowest state found from six collinear starts. The list's distances and energies, per Mn, are from rougher runs with fewer k-points, on the structure relaxed from parallel spins. With the full k-points, and relaxed only where that promised a gain, the best other state lies 1.4 meV per Mn higher. The list leaves out further states, from +5.4 up."]}}